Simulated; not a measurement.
{"formula": "CdFe2O4", "space_group": "Fd-3m", "property": "refractive index and optical absorption", "method": {"name": "r²SCAN+U by independent particles, moved to HSE06's gap, without excitons, local fields, phonons or spin–orbit coupling", "program": "dft", "known_error": "We have no test on magnets, and in our tests on 54 other crystals with direct gaps over 1.2 eV, it missed the refractive index measured below the gap by 3% on average."}, "notes": ["In a magnet one shift for all transitions is crude, and those within an ion's own shell, which colour many such crystals, are missing. Its magnetic order, with its orbitals, has less symmetry than the given structure, and so adds to any difference between polarisations. Domains, or warmth, would average that part out.", "The onsets share the error of HSE06's gap. In our tests on 44 magnetic insulators of 3d metals, HSE06 missed the measured gap, mostly an edge of absorption, by 0.7 eV on average, and was usually too wide.", "The remaining notes are on the crystal's structure and ground state.", "In our tests on oxides, the gap in r²SCAN with a U missed measured ones by 0.5 eV on average, and was about as often too wide as too narrow.", "r²SCAN+U can choose the wrong magnetic order, or give one to a crystal that really has none."], "caution": "Some of these results are doubtful; see the notes after them.", "values": {"refractive_index_at_long_wavelengths": 2.17, "electronic_permittivity": 4.72, "refractive_index_at_589_nm": 2.28, "abbe_number": 14, "onset_of_direct_absorption_at_1_per_μm_eV": 3.47, "onset_above_band_gap_eV": 0.08, "onset_of_direct_absorption_at_10_per_μm_eV": 3.58, "direct_absorption_at_589_nm_per_μm": 0, "efficiency_of_an_ideal_solar_cell_0.5_μm_thick_by_direct_absorption_percent": 1.4}, "measured": ["Measured: refractive index 2.39 (at 589 nm)."], "structure": {"origin_choice": 2, "cell": {"a": 8.733}, "sites": [["Cd", "8a", 0.125, 0.125, 0.125], ["Fe", "16d", 0.5, 0.5, 0.5], ["O", "32e", 0.2673, 0.2673, 0.2673]], "relaxed_in": "r²SCAN+U (U = 2.5 eV on Fe)", "starting_structure": "a calculated one from the Materials Project"}, "ground_state": {"method": "r²SCAN+U", "program": "dft", "energy_above_hull_meV_per_atom": 15, "magnetic_order": "antiferromagnetic"}, "notes_on_the_results": {"notes": ["Every transition is moved up by 1.00 eV, which makes the least direct gap 3.45 eV, as in HSE06. The band gap in HSE06 is 3.39 eV, and without phonons nothing is absorbed between the two.", "The transition across r²SCAN+U's least direct gap is weak: its Kane energy 2|p|²/m is 0.04 eV, as a mean over polarisations. Several states lie at each end, and the Kane energy is summed over those at one end. The first transition at that point whose mean Kane energy is 1 eV or more lies 0.75 eV higher.", "The polarisations' onsets lie close together: their spread, from where one reaches 1 per μm to where all do, is 0.02 eV.", "Up to 10 eV, the mean ε₂, smoothed, has peaks of 5.3 at 4.9 eV and 6.4 at 5.7 eV.", "The order of its spins splits polarisations that the given structure makes alike, so the spread of the onsets is unsure, and the birefringence may owe something to that order.", "The remaining notes are on the crystal's structure and ground state.", "In its magnetic order, a distortion strains the crystal by up to 0.5%, which is averaged out in the structure that is given."]}, "run_times": {"this_property": ["HSE06 single point with band energies (28 atoms, 32 k-points, bands at 3 k-points, spin-polarised): 4.1 min on 16 vCPUs (AMD EPYC).", "r²SCAN+U single point with independent-particle optics, 2 runs (28 atoms, 108 k-points, spin-polarised): 59 s (1 k-point for the optics, 79 empty bands) and 22 min (116 empty bands) on 16 vCPUs (Intel Xeon).", "Together these used 7.4 vCPU-hours."]}}